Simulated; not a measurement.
{"formula": "La2Zn15Ga2", "space_group": "R-3m", "property": "electric field gradients and quadrupole couplings", "method": {"name": "r²SCAN", "program": "dft", "known_error": "In our tests on 74 crystals, 83 quadrupole couplings of various elements lay typically 10% from the measured ones, and within 25% four times in five, though small ones can be far off."}, "notes": ["The gradients are for atoms at rest. Vzz is the tensor's principal value of largest size. A coupling is the size of eQVzz/h, for the isotope's tabulated quadrupole moment Q (Stone, IAEA, INDC(NDS)-0833, 2021). A site's number counts its element's sites in the structure's order."], "caution": "Some of these results are doubtful; see the notes after them.", "structure": {"cell": {"a": 9.096, "c": 13.084}, "sites": [["La", "6c", 0, 0, 0.335], ["Zn", "9d", 0.5, 0, 0.5], ["Zn", "18f", 0.2977, 0, 0], ["Zn", "18h", 0.1622, 0.8378, 0.4898], ["Ga", "6c", 0, 0, 0.0976]], "relaxed_in": "r²SCAN", "starting_structure": "a calculated one from the Alexandria database"}, "values": {"sites": {"La": {"Vzz_1e21_V_per_m2": -0.4, "asymmetry": 0.0, "isotope": "139La", "quadrupole_coupling_size_MHz": 1.99, "highest_NQR_line_MHz": 0.426}, "Zn1": {"Vzz_1e21_V_per_m2": -2.63, "asymmetry": 0.47, "isotope": "67Zn", "quadrupole_coupling_size_MHz": 7.75, "highest_NQR_line_MHz": 2.23}, "Zn2": {"Vzz_1e21_V_per_m2": 3.76, "asymmetry": 0.66, "isotope": "67Zn", "quadrupole_coupling_size_MHz": 11.1, "highest_NQR_line_MHz": 3.11}, "Zn3": {"Vzz_1e21_V_per_m2": 1.21, "asymmetry": 0.45, "isotope": "67Zn", "quadrupole_coupling_size_MHz": 3.58, "highest_NQR_line_MHz": 1.03}, "Ga": {"Vzz_1e21_V_per_m2": -6.26, "asymmetry": 0.0, "Vzz_axis": "along c (towards a neighbouring Ga)", "isotope": "69Ga", "quadrupole_coupling_size_MHz": 25.9, "highest_NQR_line_MHz": 13.0}}}, "ground_state": {"method": "r²SCAN", "program": "dft", "energy_above_hull_meV_per_atom": 41, "magnetic_order": "none"}, "notes_on_the_results": {"notes": ["By Löwdin's projections, Ga's p orbital along the axis of Vzz holds 0.97 electrons, and the two across it 1.10 each on average. These counts move charge from anions to cations, so they compare only between sites with like neighbours, and to about 0.03 electron. In our tests an imbalance of under 0.2 electron followed the gradient poorly.", "At La, Zn1, Zn2 and Zn3, a coarser mesh of k-points may change the gradient by up to a quarter, or by 0.04 × 10²¹ V/m² where it is small."]}, "run_times": {"this_property": ["r²SCAN single point with electric field gradients, 2 runs (19 atoms): 14 s (720 k-points) and 15 s (400 k-points) on 16 vCPUs (AMD EPYC).", "r²SCAN single point (19 atoms, 400 k-points): 23 s on 16 vCPUs (AMD EPYC).", "Together these used 14 vCPU-minutes."]}}